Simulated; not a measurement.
{"formula": "TlMo3O8", "space_group": "C2/m", "property": "relaxed structure and formation energy", "method": {"name": "r²SCAN+U (U = 2.7 eV on Mo)", "program": "our DFT code", "known_error": "On oxides and halides with a U in our tests, it missed measured formation enthalpies by 0.03 eV per atom and volumes by 1% on average. Its competing phases and elements may have used any of our builds. Put on one zero, their energies agreed within 0.13 meV per atom in nine of ten, but about one magnetic run in fifty ended in another state."}, "notes": ["DFT took every step of the relaxation. No distortion of lower symmetry was looked for, except any that an order of spins or orbitals brings, so the crystal may be unstable against one.", "The values with spin–orbit coupling rest on a further run, with no atom moved and the spins started along c. All the others leave it out. In our tests on six compounds, our DFT code and VASP differed by 0.01 eV per atom on average in the coupling's effect on the formation energy.", "The hull is built from a list of measured and predicted phases of these elements, in the same method. Most of those were relaxed by a learned potential and then loosely by DFT, which in a few left the potential's cell as it was.", "The energies of the metals with a U, and of O₂, F₂ and Cl₂, each have a shift that is fitted to measured formation enthalpies.", "A label such as Mo1 counts that element's sites, in the structure's order.", "The formation energy is relative to hcp Tl, Mo's fitted energy and O₂'s fitted energy.", "Our list of phases has no other structure of this formula, so none was compared.", "Its gap is called direct or indirect in the zone of the magnetic cell, which is twice as large as the crystal's primitive cell and folds its bands.", "The gap in r²SCAN+U may be too narrow, but a U on Mo or W can also open a gap in a crystal that is really a metal.", "r²SCAN+U can choose the wrong magnetic order, or give one to a crystal that really has none."], "caution": "Some of these results are doubtful; see the notes after them.", "structure": {"cell": {"a": 9.557, "b": 5.903, "c": 7.784, "beta": 91.81}, "sites": [["Tl", "2a", 0, 0, 0], ["Mo", "2c", 0, 0, 0.5], ["Mo", "4i", 0.3589, 0, 0.7223], ["O", "4i", 0.2073, 0, 0.5865], ["O", "4i", 0.3151, 0, 0.9353], ["O", "8j", 0.0403, 0.2497, 0.3167]], "relaxed_in": "r²SCAN+U (U = 2.7 eV on Mo)", "before_relaxation": {"source": "a guess, made by putting other elements into another crystal's structure, and relaxing or resizing it with learned potentials", "space_group": "C2/m", "cell": {"a": 9.525, "b": 5.751, "c": 7.925, "beta": 92.2}, "sites": [["Tl", "2a", 0, 0, 0], ["Mo", "2c", 0, 0, 0.5], ["Mo", "4i", 0.3526, 0, 0.7224], ["O", "4i", 0.191, 0, 0.597], ["O", "4i", 0.3232, 0, 0.9365], ["O", "8j", 0.0517, 0.2391, 0.3347]]}}, "values": {"formation_energy_eV_per_atom": -1.875, "energy_above_hull_meV_per_atom": 12, "band_gap_eV": 2.44, "gap_is_direct": false, "least_direct_gap_eV": 2.51, "density_g_per_cm3": 4.69, "volume_Å3_per_atom": 18.29, "magnetic_order": "antiferromagnetic", "kind_of_order_is_decided_in_this_method": true, "net_moment_μB_per_formula_unit": 0.0, "formation_energy_with_spin_orbit_eV_per_atom": -1.857, "band_gap_with_spin_orbit_eV": 2.43, "dimensions_of_bonding": 3, "is_polar": false, "nearest_neighbours_Å": {"Mo–O": 1.72, "Tl–O": 2.89}, "neighbours": {"Tl": "6 O (4 at 2.89 and 2 at 3.07 Å) [4 more O at 3.47 Å]", "Mo1": "6 O (2 at 2.07 and 4 at 2.10 Å) [MoO₆ octahedron]", "Mo2": "4 O (1 at 1.72, 1 at 1.77 and 2 at 1.79 Å) [MoO₄ tetrahedron]", "O1": "2 Mo at 1.77 and 2.07 Å (162° apart)", "O2": "1 Mo at 1.72 Å and 1 Tl at 3.07 Å (Mo–O–Tl 115°)", "O3": "2 Mo at 1.79 and 2.10 Å (144° apart) and 1 Tl at 2.89 Å"}, "shortest_distances_of_other_pairs_Å": {"Mo–Mo": 3.7, "Tl–Mo": 3.88}, "lowest_mixture_of_other_formulas": [{"formula": "Tl2Mo4O13", "space_group": "Pbca", "share_of_atoms": 0.396, "formation_energy_eV_per_atom": -1.82, "structure_is_from": "the Materials Project"}, {"formula": "MoO2", "space_group": "P4_2/mnm", "share_of_atoms": 0.375, "formation_energy_eV_per_atom": -2.052, "structure_is_from": "the Materials Project"}, {"formula": "Tl2Mo2O7", "space_group": "P-1", "share_of_atoms": 0.229, "formation_energy_eV_per_atom": -1.73, "structure_is_by_analogy": true}], "energy_above_that_mixture_meV_per_atom": 12}, "notes_on_the_results": {"notes": ["Through its 6 O, Tl shares edges with 2 Mo, and corners with 6 Mo. Through its 6 O, Mo1 shares edges with 2 Tl, and corners with 6 Mo (Mo–O–Mo 144 to 162°). Through its 4 O, Mo2 shares corners with 3 Tl and 3 Mo (Mo–O–Mo 144 to 162°).", "Started from a learned potential's guess instead, DFT relaxes the crystal into another form, which isn't clearly lower.", "In its magnetic order, a distortion shifts atoms by up to 0.01 Å, which is averaged out in the structure that is given.", "Occupations of the d shells' natural orbitals, out of 1 for each spin, with U = 2.7 eV on Mo: Mo1, majority 0.96, 0.94 × 2, 0.28 × 2 and minority 0.25, 0.24, 0.10 × 3; Mo2, majority 0.42 × 2, 0.41, 0.39, 0.38 and minority 0.41, 0.40 × 2, 0.39, 0.35."]}, "run_times": {"relaxation_and_ground_state": ["The learned potential PET-MAD, first guess at the structure, which DFT may not use (12 atoms): 19 s on 4 vCPUs (Intel Xeon).", "Our DFT code, r²SCAN+U single point, 14 runs: from 9 s (12 atoms, 36 k-points, light settings) to 49 s (24 atoms, 16 k-points, spin-polarised, light settings) on 4 vCPUs (Intel Xeon), summing to 4.7 min.", "Our DFT code, r²SCAN+U single point, 5 runs (24 atoms, spin-polarised): from 11 s (18 k-points, light settings) to 1.7 min (90 k-points) on 16 vCPUs (Intel Xeon), summing to 2.5 min.", "Our DFT code, r²SCAN+U relaxation, 12 runs: from 13 s (12 atoms, 48 k-points, spin-polarised, 6 steps) to 99 s (24 atoms, 96 k-points, spin-polarised, 7 steps) on 16 vCPUs (Intel Xeon), summing to 6.5 min.", "Our DFT code, r²SCAN+U relaxation (12 atoms, 48 k-points, 12 steps): 30 s on 4 vCPUs (Intel Xeon).", "Our DFT code, r²SCAN+U single point (12 atoms, 36 k-points, light settings): 11 s on 4 vCPUs (Intel Xeon).", "Our DFT code, r²SCAN+U single point with band energies, 3 runs (24 atoms, spin-polarised): from 16 s (18 k-points, bands at 12 k-points) to 85 s (96 k-points, bands at 52 k-points) on 16 vCPUs (Intel Xeon), summing to 3.1 min.", "Our DFT code, r²SCAN+U+SOC single point with band energies (24 atoms, 18 k-points, bands at 12 k-points): 70 s on 16 vCPUs (Intel Xeon).", "Together these used 3.9 vCPU-hours."]}}